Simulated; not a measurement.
{"formula": "EuSbO4", "space_group": "P2_1/c", "property": "relaxed structure and formation energy", "method": {"name": "r²SCAN", "program": "dft", "known_error": "On oxides and halides in our tests, it missed measured formation enthalpies by 0.07 eV per atom and volumes by 1% on average. Its competing phases and elements may have used any of our builds. Put on one zero, their energies agreed within 0.13 meV per atom in nine of ten, but about one magnetic run in fifty ended in another state."}, "notes": ["A learned potential took the relaxation's first steps, and DFT finished it. No distortion of lower symmetry was looked for, except any that an order of spins or orbitals brings, so the crystal may be unstable against one.", "The values with spin–orbit coupling rest on a further run, with no atom moved and the spins started along c. All the others leave it out.", "The hull is built from a list of measured and predicted phases of these elements, in the same method. Most of those were relaxed by a learned potential and then loosely by DFT, which in a few left the potential's cell as it was.", "A label such as O1 counts that element's sites, in the structure's order.", "r²SCAN puts Eu's filled 4f levels too high, which narrows the gap of a compound of divalent Eu or closes it, and its volume can be 5% too small. It also binds trivalent Eu too weakly, by about 0.6 eV for each Eu atom beyond its usual error, in our test against measurement.", "Beside the open 4f shell of trivalent Ce, Eu or Yb, the gap in r²SCAN usually opens at the 4f levels, and was 4 to 8 times too narrow in our tests on five oxides.", "r²SCAN can choose the wrong magnetic order, or give one to a crystal that really has none."], "caution": "Some of these results are doubtful; see the notes after them.", "values": {"formation_energy_eV_per_atom": -2.328, "energy_above_hull_meV_per_atom": 0, "cohesive_energy_eV_per_atom": 5.01, "band_gap_eV": 0.54, "gap_is_direct": false, "least_direct_gap_eV": 0.57, "density_g_per_cm3": 7.25, "volume_Å3_per_atom": 12.9, "magnetic_order": "ferromagnetic", "kind_of_order_is_decided_in_this_method": false, "net_moment_μB_per_formula_unit": 6.0, "formation_energy_with_spin_orbit_eV_per_atom": -2.333, "band_gap_with_spin_orbit_eV": 0.51, "dimensions_of_bonding": 3, "is_polar": false, "nearest_neighbours_Å": {"Sb–O": 1.95, "Eu–O": 2.28}, "neighbours": {"Eu": "8 O at 2.28 to 2.79 Å", "Sb": "6 O at 1.95 to 2.01 Å [SbO₆ octahedron, angles 79 to 100°]", "O1": "1 Sb at 2.00 Å and 3 Eu (1 at 2.30, 1 at 2.31 and 1 at 2.51 Å)", "O2": "1 Sb at 1.95 Å and 3 Eu (1 at 2.28, 1 at 2.41 and 1 at 2.79 Å)", "O3": "2 Sb at 1.99 and 2.01 Å (143° apart) and 1 Eu at 2.41 Å", "O4": "2 Sb at 1.97 and 2.01 Å (135° apart) and 1 Eu at 2.67 Å"}, "shortest_distances_of_other_pairs_Å": {"Eu–Sb": 3.52, "Sb–Sb": 3.68, "Eu–Eu": 3.8}, "lowest_mixture_of_other_formulas": [{"formula": "Eu5Sb3O14", "space_group": "R-3m", "share_of_atoms": 0.611, "formation_energy_eV_per_atom": -2.626, "structure_is_by_analogy": true}, {"formula": "EuSb3O9", "space_group": "Cmcm", "share_of_atoms": 0.361, "formation_energy_eV_per_atom": -1.848, "structure_is_by_analogy": true}, {"formula": "O2", "space_group": "C2/m", "share_of_atoms": 0.028, "formation_energy_eV_per_atom": -0.028, "structure_is_from": "the Materials Project"}], "energy_above_that_mixture_meV_per_atom": -55}, "structure": {"cell": {"a": 7.652, "b": 5.416, "c": 7.578, "beta": 99.72}, "sites": [["Eu", "4e", 0.1444, 0.228, 0.3958], ["Sb", "4e", 0.3371, 0.7316, 0.1959], ["O", "4e", 0.12, 0.519, 0.1708], ["O", "4e", 0.1683, 0.5006, 0.6274], ["O", "4e", 0.331, 0.6334, 0.9418], ["O", "4e", 0.4393, 0.0878, 0.8036]], "relaxed_in": "r²SCAN", "before_relaxation": {"source": "a calculated one from the Materials Project", "space_group": "P2_1/c", "cell": {"a": 7.662, "b": 5.422, "c": 7.581, "beta": 99.72}, "sites": [["Eu", "4e", 0.1449, 0.2279, 0.3963], ["Sb", "4e", 0.3375, 0.7308, 0.1962], ["O", "4e", 0.1213, 0.5181, 0.1699], ["O", "4e", 0.1673, 0.5024, 0.6281], ["O", "4e", 0.3321, 0.6346, 0.9419], ["O", "4e", 0.4398, 0.0875, 0.8038]]}}, "notes_on_the_results": {"notes": ["Through its 8 O, Eu shares edges with 6 Eu and 4 Sb, and corners with 2 Sb. Through its 6 O, Sb shares edges with 4 Eu, and corners with 2 Eu and 4 Sb (Sb–O–Sb 135 to 143°).", "The formation energy is relative to distorted bcc Eu (antiferromagnetic in r²SCAN), rhombohedral Sb and O₂ molecules.", "Another structure of this formula, one built by analogy with a form of EuAsO₄, in space group I4_1/amd, lies 202 meV per atom above the crystal.", "Not all of this formula's structures in our list were calculated, and another may lie nearer to the crystal in energy than the one that is 202 meV per atom higher.", "The relaxed crystal is itself among the listed phases, one from the Materials Project, and the Materials Project or the COD lists a sample in its space group.", "Its Eu has a moment of about 6 μB, which marks it as trivalent, or nearly so. The real trivalent ion has no moment in its ground state, since its orbital moment, which is left out here, cancels its spin. r²SCAN also puts its one empty majority-spin 4f level at or just above the Fermi level, which closes any real gap or makes it far too narrow.", "The magnetic order is undecided, since the lowest states are too close to rank with confidence.", "The band gap is indirect, from the zone-boundary point k = (0.5, 0, 0) to a point near k = (0.5, 0.24, 0). At their nearest, the two edges' k-points lie 0.28 Å⁻¹ apart. Both edges of the gap belong to the majority spin. The least direct gap within one spin lies at a point near k = (0.5, 0.21, 0). Here k is in the reciprocal axes of the conventional cell."]}, "run_times": {"relaxation_and_ground_state": ["The learned potential PET-OMat, first guess at the structure, which DFT may not use (24 atoms): 7 s on 4 vCPUs (AMD EPYC).", "r²SCAN single point (24 atoms, 32 k-points, spin-polarised): 32 s on 4 vCPUs (AMD EPYC).", "r²SCAN single point, 19 runs (spin-polarised): from 16 s (24 atoms, 60 k-points, light settings) to 1.9 min (48 atoms, 64 k-points) on 16 vCPUs (AMD EPYC), summing to 10 min.", "r²SCAN relaxation (24 atoms, 60 k-points, spin-polarised, 6 steps): 30 s on 16 vCPUs (AMD EPYC).", "r²SCAN single point with band energies, 3 runs (24 atoms, spin-polarised): from 21 s (48 k-points, bands at 22 k-points) to 82 s (128 k-points, bands at 149 k-points) on 16 vCPUs (AMD EPYC), summing to 2.5 min.", "r²SCAN+SOC single point with band energies (24 atoms, 48 k-points, bands at 22 k-points): 5.6 min on 16 vCPUs (AMD EPYC).", "Together these used 5.1 vCPU-hours."]}}